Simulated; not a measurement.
{"series": "Zn on Bi's site in different crystals", "what_changes": "the host, in order of its band gap", "about": "These values are gathered from the members' own records, and the series may have further members that aren't given here. A pair of members is compared in the methods that have both. The methods disagree on it if two put it in opposite orders, each by more than any stated margin, and it's otherwise too close to tell if one is within that margin. Signs are counted likewise. A percentage is null where the mean size is within the margin. Agreement between methods doesn't show that they're right.", "quantities": [{"quantity": "the acceptor level, at which it turns negative, in eV above the valence-band top", "methods_and_checks": ["Each member is one guest atom in a supercell at one k-point, corrected for the cell's size, and usually by a larger cell in r²SCAN, which in narrow gaps has four. With VASP its structures were searched for in PBEsol and relaxed in r²SCAN, with rVV10 where that is named. The hybrids HSE06 and DD-RSH-CAM, in our DFT code, start mainly from those and from each other's, and r²SCAN's levels are set against HSE06's band edges, so the three aren't independent. Spin–orbit coupling is left out. Where an element has several sites, members may be on different ones. A value that isn't settled is left out, and the members' own records have further doubts. On 104 measured levels r²SCAN was 14% of the gap off on average, which passed our mark. It missed on 3d metals on a site and in Ge. On 105 measured levels HSE06 was 13% of the gap off on average, which passed our mark. It missed on 3d metals on a site, on interstitials and in Ge. On 98 measured levels DD-RSH-CAM was 16% of the gap off on average, which passed our mark. It missed on 3d metals on a site, on interstitials, in Ge, on single acceptors, on interstitial hydrogen and on 3d metals. The tests of the method as it's run here weren't blind: the calculation, and our rules for which values count, were refined after results on those cases had been seen, though nothing was fitted to them. In earlier blind tests against measurement, all three passed our mark on hydrogen and missed it on single donors, and r²SCAN passed it on 3d metals and missed it on single acceptors. A level in the gap is never negative, so the tally of signs says nothing here."], "members": [{"member": "BiSbTe3 (P2/m)", "note": "A hydrogen-like model gives it in each method.", "r²SCAN+rVV10": 0.0, "HSE06": 0.0, "DD-RSH-CAM": 0.0}, {"member": "Bi2Se3 (R-3m)", "note": "A hydrogen-like model gives it in each method.", "r²SCAN+rVV10": 0.0, "HSE06": 0.0, "DD-RSH-CAM": 0.0}, {"member": "Bi2Te3 (R-3m)", "note": "A hydrogen-like model gives it in each method.", "r²SCAN+rVV10": 0.0, "HSE06": 0.0, "DD-RSH-CAM": 0.0}, {"member": "SrBi2Ta2O9 (Cmc2_1)", "note": "It is (+2/−1) in r²SCAN and HSE06. It isn't settled in DD-RSH-CAM.", "r²SCAN": 1.0, "HSE06": 1.11}], "agreement": {"margin": 0.05, "all methods": {"on_each_member's_sign": {"agree": 1, "disagree": 0, "too_close_to_tell": 3}, "on_each_pair's_order": {"agree": 0, "disagree": 0, "too_close_to_tell": 3}}, "r²SCAN+rVV10 against HSE06": {"on_each_member's_sign": {"agree": 0, "disagree": 0, "too_close_to_tell": 3}, "on_each_pair's_order": {"agree": 0, "disagree": 0, "too_close_to_tell": 3}, "mean_difference": 0.0, "mean_absolute_difference_as_percent_of_the_mean_size": null, "mean_absolute_difference_in_changes_between_members_as_percent_of_their_mean_size": null}, "DD-RSH-CAM against HSE06": {"on_each_member's_sign": {"agree": 0, "disagree": 0, "too_close_to_tell": 3}, "on_each_pair's_order": {"agree": 0, "disagree": 0, "too_close_to_tell": 3}, "mean_difference": 0.0, "mean_absolute_difference_as_percent_of_the_mean_size": null, "mean_absolute_difference_in_changes_between_members_as_percent_of_their_mean_size": null}}}, {"quantity": "formation energy from the elements at 0 K, with the Fermi level in mid-gap, in eV", "methods_and_checks": ["The guest comes from its element at 0 K, and any atom that it replaces returns to its own, so no compound limits their chemical potentials. The Fermi level is in the middle of HSE06's gap, and each method has its own lowest charge there. The elements have r²SCAN's structures and magnetic orders in each method, but for weak moments and moves worth under 0.05 eV, and any change that r²SCAN found in a larger supercell is added in each. Unless it's noted otherwise, the r²SCAN and rev-vdW-DF2 values are VASP's, shifted by our DFT code's difference from it on single points in r²SCAN. The HSE06 value comes from the same code and supercells as its levels, with no dispersion forces. The rev-vdW-DF2 value comes from single points in VASP on r²SCAN's structures and spins, at each charge within 0.5 eV of the lowest in r²SCAN. HSE06's and rev-vdW-DF2's formation energies haven't been checked against measurements."], "members": [{"member": "BiSbTe3 (P2/m)", "r²SCAN+rVV10": -0.01, "HSE06": -0.25, "rev-vdW-DF2": 0.09}, {"member": "Bi2Se3 (R-3m)", "r²SCAN+rVV10": 0.07, "HSE06": -0.16, "rev-vdW-DF2": 0.25}, {"member": "Bi2Te3 (R-3m)", "r²SCAN+rVV10": 0.17, "HSE06": -0.07, "rev-vdW-DF2": 0.29}, {"member": "SrBi2Ta2O9 (Cmc2_1)", "r²SCAN": 0.97, "HSE06": 0.69, "rev-vdW-DF2": 1.21}], "agreement": {"margin": 0.1, "all methods": {"on_each_member's_sign": {"agree": 1, "disagree": 1, "too_close_to_tell": 2}, "on_each_pair's_order": {"agree": 4, "disagree": 0, "too_close_to_tell": 2}}, "rev-vdW-DF2 against HSE06": {"on_each_member's_sign": {"agree": 1, "disagree": 1, "too_close_to_tell": 2}, "on_each_pair's_order": {"agree": 4, "disagree": 0, "too_close_to_tell": 2}, "mean_difference": 0.407, "mean_absolute_difference_as_percent_of_the_mean_size": 139.3, "mean_absolute_difference_in_changes_between_members_as_percent_of_their_mean_size": 20.3}, "r²SCAN+rVV10 against HSE06": {"on_each_member's_sign": {"agree": 0, "disagree": 0, "too_close_to_tell": 3}, "on_each_pair's_order": {"agree": 1, "disagree": 0, "too_close_to_tell": 2}, "mean_difference": 0.237, "mean_absolute_difference_as_percent_of_the_mean_size": 147.9, "mean_absolute_difference_in_changes_between_members_as_percent_of_their_mean_size": 5.6}}}]}